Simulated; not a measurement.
{"title": "A matched pair for the selective deposition of Mo: MoO₂Cl₂, with aniline as the inhibitor, on H-terminated Si(110) and on HfO₂", "precursor": "MoO₂Cl₂ [dichlorodioxomolybdenum]", "inhibitor": "aniline", "co-reactant": "H₂ [hydrogen]", "series": ["Selective deposition: MoO₂Cl₂ [dichlorodioxomolybdenum], after aniline, on two surfaces. The first is each member in turn, and the second is amorphous HfO₂ with 6.7 OH per nm²"], "method": "Plane-wave PAW DFT, on periodic slabs. Learned potentials quenched any glass and proposed the poses and paths, and r²SCAN+rVV10 refined the lowest, so it gives the structures, bond lengths and charges. The other functionals' energies are single points on those structures, with hybrids only where the slab has a gap. A lower pose or path may exist, and only a few sorts of first reaction were searched. On a layer those were up to three sorts at what is left of the surface, and one attack on the inhibitor.", "known_errors": "Such calculations failed our test of whether they predict a measured selectivity. A kinetic rule, which we fixed beforehand, turned their energies into a call of growth on one surface, on the other, or with no selectivity. It was right for 22 of 50 published cases (44%), where always saying “no selectivity” is right for 25. Of the 25 selective cases it got 6 and had 3 backwards, and it called 9 of the other 25 selective. Where all the functionals agreed it was right for 19 of 38. On 24 further cases it got 11, as does that same guess. This tests the slabs, the energies and that rule together, and says nothing of any one energy's accuracy. The simpler comparisons of rates that are given here weren't tested themselves, and neither they nor the methods' agreement should be read as a forecast of whether or where a film grows. Each surface is one small, ideal patch, which is taken to stay as it is. A rate is that of the most reactive site that was found, however scarce, so a face with few such sites can seem as reactive as one with many. Steps, grain boundaries, dirt, later reactions, the precursor's decomposition in the gas and the growth of nuclei are left out, so a ratio of first steps' rates isn't a film's selectivity. This method's transition states missed our check against measurements: r²SCAN+rVV10 put 18 of 19, mostly of small molecules on silicon and metals, lower against the gas than experiments do, and was off by 0.38 eV on average (76% of their mean size, or 3.7 decades in a rate at 250 °C), and rev-vdW-DF2 by 0.30 eV (59%). A second check judged r²SCAN+rVV10's mean errors by pass marks that we fixed beforehand. Its measurements are mostly of small molecules, and its desorptions mostly of weakly bound ones, near 200 K. The 55 free-energy barriers to desorption from metals were 22% off, mostly too high, which passes, but is no better than guessing one value for all (rev-vdW-DF2 was 30% off, mostly too low, and misses). Without Au and Ag r²SCAN+rVV10's error is 32%, which would miss. The 31 on bare oxides and graphite were 18% off, which passes (rev-vdW-DF2 was 29% off, and misses). The 20 prefactors of desorption were 1.5 decades off, mostly too high, which only just passes, but is no better than guessing one value for all. The 16 free-energy barriers to a first reaction on metals were 26% off, mostly too low, which misses (rev-vdW-DF2 was 26% off, mostly too low, and misses). The 14 free-energy barriers to a layer's decomposition on metals were 51% off, mostly too high, which misses, and is no better than guessing one value for all (rev-vdW-DF2 was 50% off, and misses). The worst was four times too high, in a perfect layer that left its fragments no free site, and 3 more layers gave no value. The 10 chances that a precursor reacts at a collision were 4.2 decades off, too high in 8, which misses, and is no better than guessing one value for all (rev-vdW-DF2 was 4.0 decades off, too high in 8, and misses). About half of those references are our estimates from the dose that saturates a face, whereas the calculation is for its best site. The 12 chances that H₂ or CH₄ reacts at a collision with a metal were 1.6 decades off, too high in 12, which passes (rev-vdW-DF2 was 1.0 decades off, too high in 10, and passes). The 43 full layers' densities were 27% off, which misses. On metals the outcome was right for 42 of 43 molecules that react on heating, and 18 of 27 that leave whole, which misses. Another 5 of its slowest cases hadn't ended. No rate was checked for a precursor of Mo, Ru or Hf, on a native oxide, or for any precursor on a layer.", "definitions": "Energies are electronic ones, in eV, with no zero-point term. A binding energy, a top and a reaction energy count from the surface and the molecule apart, and are negative where they lie lower. A reaction's top is its highest saddle, or what stands in for one, and its products may lie higher still. Its barrier is that top above the whole molecule's bound state, as it's given. No barrier was searched between that state and the gas or a path's start, so the desorption barrier is taken as the binding's size. A reaction's values are those of the site where its path was followed, and its product may lie lower at another. A table of the fastest reaction's rates takes each method's own fastest at each temperature. But on a layer each reaction's way in from the gas was followed too, and gives the top where it's the harder step. A layer's loss counts from the intact layer, with any co-reactant apart. It's that of one of the better-held molecules, so a weaker one may go sooner, and the last ones later. A method that has no value for it is given r²SCAN+rVV10's in the fates. Those and the uptakes are a freshly dosed layer's, before any co-reactant. A star marks what is bound to the surface, and ·H a molecule or ligand that has taken up a hydrogen.", "rates": {"about": "Rates are by transition-state theory, from each named method's energies on r²SCAN+rVV10's structures, with a value for each temperature. The spread is the range of the methods' logarithms. rev-vdW-DF2 and optB88-vdW are close kin, so their agreement shows little. Gases are ideal, with their translation, rigid rotation, symmetry number and spin. Calculated vibrations are r²SCAN+rVV10's harmonic ones, of the whole molecule and of the surface's light atoms that it engages. A small imaginary one counts as real, and any under 50 cm⁻¹ is raised to that. Vibrations from the clean face are r²SCAN+rVV10's harmonic ones for the same sort of state without the inhibitor, so they leave out any entropy that crowding takes. Estimated vibrations come from a rule of ours, which turns a gas's rigid motions into soft vibrations and is fitted to calculated ones, so their prefactors are only typical ones. On 919 calculated states, most of them outside that fit, it misses the free energy's thermal part by 12% on average (about 13-fold in a rate at 280 °C), and by far more with bulky ligands, so it's shifted to match a like calculated state where there is one. Every site is taken to cover 0.2 nm², to match the calculated one, to ignore its neighbours and to trap each molecule that strikes it while it's empty. Desorption follows from that by detailed balance. “At once” marks a constant over kT/h, about 10¹³ s⁻¹, where this theory fails and no spread is given. A reaction's rate is how fast an unreacted site is converted for good, if that were its only reaction. A product can fall back until its by-product leaves, or until a further step uses it up, which is assumed to take a second. Only the time that a site spends unreacted is counted, so a rate can exceed that step's. A layer's group that leaves as a molecule counts as lost only once it's in the gas. The rate includes the wait for a molecule, so it can't exceed the collisions, and methods that all reach that limit may still differ on the barrier. Tunnelling, other conformers and a weakly bound molecule's free gliding are left out, so the spread isn't the whole error. These are single steps on an ideal face, and not rates of growth.", "celsius": [250, 400, 550], "pressures_Pa": {"precursor": 10, "inhibitor": 100, "co-reactant": 100}}, "surfaces": {"H-terminated Si(110)": {"is": "Si(110), with one H on each top Si atom", "slab's_band_edges_from_the_vacuum_eV": {"r²SCAN+rVV10": {"highest_filled": -5.3, "lowest_empty": -3.23}, "HSE06-D3(BJ)": {"highest_filled": -5.52, "lowest_empty": -3.02}}}, "HfO₂": {"is": "amorphous HfO₂ with 6.7 OH per nm²", "note": "This is one patch of 1.2 nm² of one glass, whose sites differ from each other and from other patches'.", "slab's_band_edges_from_the_vacuum_eV": {"r²SCAN+rVV10": {"highest_filled": -5.69, "lowest_empty": -1.4}, "HSE06-D3(BJ)": {"highest_filled": -6.39, "lowest_empty": -1.07}}}}, "precursor_on_the_clean_surfaces": {"H-terminated Si(110)": {"cell": "1.25 nm², 84 atoms before the gas, 2×2 k-points and 540 eV", "whole_molecule": {"held_by": "no bond or hydrogen bond, going by distances", "shortest_distances_Å": {"its Mo to the face's H": 2.87}, "binding_energy_eV": {"r²SCAN+rVV10": -0.35, "rev-vdW-DF2": -0.32, "optB88-vdW": -0.45, "HSE06-D3(BJ)": -0.51, "spread": "0.19 eV (54%)"}, "vibrations": "calculated", "desorption": {"log10_rate_constant_per_second": {"r²SCAN+rVV10": ["at once", "at once", "at once"], "rev-vdW-DF2": ["at once", "at once", "at once"], "optB88-vdW": ["at once", "at once", "at once"], "HSE06-D3(BJ)": [12.5, "at once", "at once"]}}}, "fastest_reaction_by_r²SCAN+rVV10_at_400_C": {"equation": "Si–H* + MoO₂Cl₂ → Si–Cl* + MoHO₂Cl", "sort": "a swap of its Cl for the hydrogen of the face's Si–H", "lengths_at_its_top_Å": {"Si–H, parting": 1.81, "Si–Cl, forming": 2.51, "Mo–H, forming": 1.85}, "barrier_eV": {"r²SCAN+rVV10": 1.34, "rev-vdW-DF2": 1.27, "optB88-vdW": 1.32, "HSE06-D3(BJ)": 1.26, "spread": "0.08 eV (6%)"}, "reaction_energy_with_the_by_product_in_the_gas_eV": {"r²SCAN+rVV10": 0.56, "rev-vdW-DF2": 0.51, "optB88-vdW": 0.5, "HSE06-D3(BJ)": 0.41, "spread": "0.15 eV (27%)"}, "desorption_barrier_of_the_by_product_eV": {"r²SCAN+rVV10": 0.39, "rev-vdW-DF2": 0.34, "optB88-vdW": 0.45, "HSE06-D3(BJ)": 0.54, "spread": "0.20 eV (51%)"}, "vibrations": "calculated", "log10_prefactor_per_second_at_400_C": 11.9}, "log10_rate_of_the_fastest_reaction_per_site_per_second": {"r²SCAN+rVV10": [-8.8, -8.2, -6.7], "rev-vdW-DF2": [-9.6, -7.8, -6.4], "optB88-vdW": [-8.3, -7.3, -6.0], "HSE06-D3(BJ)": [-7.0, -6.4, -5.3], "spread": [2.6, 1.8, 1.4]}, "other_reactions": [{"equation": "Si–H* + MoO₂Cl₂ → Si–(MoO₂Cl₂·H)*", "r²SCAN+rVV10": {"reaction_energy_eV": -0.55}, "notes_on_the_results": {"doubts": ["At 400 °C its product mostly falls back."]}}, {"equation": "Si–H* + MoO₂Cl₂ → Si–MoO₂Cl* + HCl", "doubts": ["Some of these results are doubtful; see the notes after them."], "r²SCAN+rVV10": {"reaction_energy_with_the_by_product_in_the_gas_eV": 0.8}, "notes_on_the_results": {"doubts": ["Its saddle is DFT's version of a proposed path's top, and wasn't joined to the reactants and the product, so a higher one may lie on the way."]}}]}, "HfO₂": {"cell": "1.19 nm², 105 atoms before the gas, 1×1 k-points and 540 eV", "doubts": ["Some of these results are doubtful; see the notes after them."], "whole_molecule": {"held_by": "2 bonds between its Mo and the face's O, 1 bond between its O and the face's Hf, 1 hydrogen bond between its Cl and the face's H and 1 hydrogen bond between its O and the face's H", "shortest_distances_Å": {"its Mo to the face's O": 2.07, "its O to the face's Hf": 2.21, "its Cl to the face's H": 2.14}, "its_most_stretched_bond": "Mo–Cl, by 9%", "bader_charge_of_the_bound_molecule_e": -0.22, "binding_energy_eV": {"r²SCAN+rVV10": -1.92, "rev-vdW-DF2": -1.5, "optB88-vdW": -1.7, "HSE06-D3(BJ)": -1.88, "ωB97M-V": -1.86, "spread": "0.42 eV (22%)"}, "vibrations": "calculated", "desorption": {"log10_prefactor_per_second_at_400_C": 18.1, "log10_rate_constant_per_second": {"r²SCAN+rVV10": [0.8, 4.7, 7.1], "rev-vdW-DF2": [4.8, 7.8, 9.7], "optB88-vdW": [3.0, 6.4, 8.5], "HSE06-D3(BJ)": [5.0, 7.4], "ωB97M-V": [1.4, 5.1, 7.5]}}}, "fastest_reaction_by_r²SCAN+rVV10_at_400_C": {"equation": "O–H* + MoO₂Cl₂ → O–MoO₂Cl* + HCl", "doubts": ["Some of these results are doubtful; see the notes after them."], "sort": "exchange of its Cl with the face's O–H", "lengths_at_its_top_Å": {"O–H, parting": 1.37, "H–Cl, forming": 1.44, "Mo–O, forming": 1.89}, "barrier_eV": {"r²SCAN+rVV10": 0.59, "rev-vdW-DF2": 0.48, "optB88-vdW": 0.54, "HSE06-D3(BJ)": 0.46, "ωB97M-V": 0.71, "spread": "0.25 eV (42%)"}, "reaction_energy_with_the_by_product_in_the_gas_eV": {"r²SCAN+rVV10": -1.02, "rev-vdW-DF2": -0.77, "optB88-vdW": -0.89, "HSE06-D3(BJ)": -1.1, "ωB97M-V": -1.01, "spread": "0.33 eV (32%)"}, "the_same_with_the_product_settled_to_a_lower_form_which_the_rates_do_not_use_eV": {"r²SCAN+rVV10": -1.22, "rev-vdW-DF2": -0.93, "optB88-vdW": -1.05, "HSE06-D3(BJ)": -1.31, "ωB97M-V": -1.21, "spread": "0.38 eV (31%)"}, "desorption_barrier_of_the_by_product_eV": {"r²SCAN+rVV10": 0.36, "rev-vdW-DF2": 0.33, "optB88-vdW": 0.36, "HSE06-D3(BJ)": 0.38, "ωB97M-V": 0.28, "spread": "0.10 eV (28%)"}, "vibrations": "calculated", "log10_prefactor_per_second_at_400_C": 12.4, "notes_on_the_results": {"doubts": ["An approximate top stands in for its transition state, so its rate is rough.", "Its top is a saddle that a separate search of ours found, and wasn't converged again here."]}}, "log10_rate_of_the_fastest_reaction_per_site_per_second": {"r²SCAN+rVV10": [4.2, 4.2, 4.1], "rev-vdW-DF2": [4.2, 4.2, 4.0], "optB88-vdW": [4.2, 4.2, 4.1], "HSE06-D3(BJ)": [4.2, 4.2, 4.1], "ωB97M-V": [4.2, 4.2, 4.1], "spread": [0.0, 0.0, 0.1]}, "other_reactions": [{"equation": "MoO₂Cl₂ → MoO₂Cl* + Cl*", "doubts": ["Some of these results are doubtful; see the notes after them."], "r²SCAN+rVV10": {"reaction_energy_eV": -1.87}, "notes_on_the_results": {"doubts": ["At 400 °C its product mostly falls back.", "One of its bonds parts where no saddle was located, so its saddle is that of another stage.", "Its saddle is very loose, or another motion's."]}}, {"equation": "O–H* + MoO₂Cl₂ → O–MoOCl₂(OH)*", "doubts": ["Some of these results are doubtful; see the notes after them."], "r²SCAN+rVV10": {"reaction_energy_eV": -1.96}, "notes_on_the_results": {"doubts": ["At 400 °C its product mostly falls back.", "Its reaction energy is that of a lower form of the product, to which no way was calculated."]}}], "notes_on_the_results": {"doubts": ["D3's coefficients for Mo switch near these structures, by a step of about 0.09 eV for each such atom, so HSE06-D3(BJ)'s values are less sure."]}}}, "inhibitor_on_the_clean_surfaces": {"H-terminated Si(110)": {"cell": "1.25 nm², 84 atoms before the gas, 2×2 k-points and 510 eV", "whole_molecule": {"held_by": "no bond or hydrogen bond, going by distances", "shortest_distances_Å": {"its C to the face's H": 2.67}, "binding_energy_eV": {"r²SCAN+rVV10": -0.49, "rev-vdW-DF2": -0.48, "optB88-vdW": -0.61, "HSE06-D3(BJ)": -0.57, "ωB97M-V": -0.58, "spread": "0.13 eV (27%)"}, "vibrations": "calculated", "desorption": {"log10_rate_constant_per_second": {"r²SCAN+rVV10": [12.9, "at once", "at once"], "rev-vdW-DF2": [13.0, "at once", "at once"], "optB88-vdW": [11.6, 12.7, "at once"], "HSE06-D3(BJ)": [12.0, 13.0, "at once"], "ωB97M-V": [12.0, 13.0, "at once"], "spread": [1.4, null, null]}}}, "fastest_reaction_by_r²SCAN+rVV10_at_400_C": {"equation": "aniline → NHPh* + H*, by N–H scission, opening one of the face's Si–Si bonds", "doubts": ["Some of these results are doubtful; see the notes after them."], "sort": "scission of its N–H bond", "lengths_at_its_top_Å": {"N–H, parting": 1.28, "Si–Si, parting": 3.66, "H–Si, forming": 1.93, "N–Si, forming": 1.84}, "barrier_eV": {"r²SCAN+rVV10": 1.58, "rev-vdW-DF2": 1.51, "optB88-vdW": 1.55, "HSE06-D3(BJ)": 1.59, "ωB97M-V": 1.7, "spread": "0.19 eV (12%)"}, "top_eV": {"r²SCAN+rVV10": 1.1, "rev-vdW-DF2": 1.03, "optB88-vdW": 0.94, "HSE06-D3(BJ)": 1.01, "ωB97M-V": 1.12, "spread": "0.18 eV (16%)"}, "reaction_energy_eV": {"r²SCAN+rVV10": -0.07, "rev-vdW-DF2": -0.07, "optB88-vdW": -0.26, "HSE06-D3(BJ)": -0.05, "ωB97M-V": -0.22, "spread": "0.21 eV"}, "vibrations": "calculated", "log10_prefactor_per_second_at_400_C": 11.5, "notes_on_the_results": {"doubts": ["By r²SCAN+rVV10 at 400 °C its product mostly falls back, so its rate rests on the assumed further step, and would be higher if that is quicker."]}}, "log10_rate_of_the_fastest_reaction_per_site_per_second": {"r²SCAN+rVV10": [-11.4, -11.6, -10.0], "rev-vdW-DF2": [-11.5, -11.6, -9.6], "optB88-vdW": [-9.6, -10.2, -9.3], "HSE06-D3(BJ)": [-11.6, -11.7, -9.5], "ωB97M-V": [-10.5, -10.5, -10.6], "spread": [2.0, 1.5]}, "other_reactions": [{"equation": "Si–H* + aniline → Si–NHPh* + H₂", "r²SCAN+rVV10": {"reaction_energy_with_the_by_product_in_the_gas_eV": -0.4}}]}, "HfO₂": {"cell": "1.19 nm², 105 atoms before the gas, 1×1 k-points and 540 eV", "whole_molecule": {"held_by": "1 bond between its N and the face's Hf and 1 hydrogen bond between its H and the face's O", "shortest_distances_Å": {"its N to the face's Hf": 2.45, "its H to the face's O": 1.93}, "bader_charge_of_the_bound_molecule_e": 0.05, "binding_energy_eV": {"r²SCAN+rVV10": -1.4, "rev-vdW-DF2": -1.18, "optB88-vdW": -1.42, "HSE06-D3(BJ)": -1.54, "ωB97M-V": -1.5, "spread": "0.36 eV (26%)"}, "vibrations": "calculated", "desorption": {"log10_prefactor_per_second_at_400_C": 18.1, "log10_rate_constant_per_second": {"r²SCAN+rVV10": [6.0, 8.7, 10.4], "rev-vdW-DF2": [8.1, 10.3, 11.7], "optB88-vdW": [5.8, 8.6, 10.3], "HSE06-D3(BJ)": [4.7, 7.7, 9.6], "ωB97M-V": [5.1, 8.0, 9.8], "spread": [3.4, 2.6, 2.1]}}}, "fastest_reaction_by_r²SCAN+rVV10_at_400_C": {"equation": "OH* + aniline → NHPh* + H₂O", "sort": "condensation of its N–H with the face's O–H group", "lengths_at_its_top_Å": {"N–H, parting": 1.44, "H–O, forming": 1.11, "Hf–N, forming": 2.28}, "barrier_eV": {"r²SCAN+rVV10": 1.07, "rev-vdW-DF2": 1.0, "optB88-vdW": 1.08, "HSE06-D3(BJ)": 1.08, "ωB97M-V": 1.2, "spread": "0.20 eV (19%)"}, "top_eV": {"r²SCAN+rVV10": -0.33, "rev-vdW-DF2": -0.18, "optB88-vdW": -0.34, "HSE06-D3(BJ)": -0.45, "ωB97M-V": -0.29, "spread": "0.27 eV (82%)"}, "reaction_energy_with_the_by_product_in_the_gas_eV": {"r²SCAN+rVV10": 0.28, "rev-vdW-DF2": 0.39, "optB88-vdW": 0.29, "HSE06-D3(BJ)": 0.1, "ωB97M-V": 0.25, "spread": "0.29 eV (104%)"}, "desorption_barrier_of_the_by_product_eV": {"r²SCAN+rVV10": 0.63, "rev-vdW-DF2": 0.58, "optB88-vdW": 0.65, "HSE06-D3(BJ)": 0.58, "ωB97M-V": 0.6, "spread": "0.07 eV (11%)"}, "vibrations": "calculated", "log10_prefactor_per_second_at_400_C": 13.3}, "log10_rate_of_the_fastest_reaction_per_site_per_second": {"r²SCAN+rVV10": [2.0], "rev-vdW-DF2": [0.3, 1.0, 1.2], "optB88-vdW": [1.1, 1.8, 2.0], "HSE06-D3(BJ)": [2.4, 3.2, 2.9], "ωB97M-V": [1.2, 2.0]}, "other_reactions": [{"equation": "aniline → aniline*, which only swaps a proton with the face", "doubts": ["Some of these results are doubtful; see the notes after them."], "r²SCAN+rVV10": {"reaction_energy_eV": -1.37}, "notes_on_the_results": {"doubts": ["At 400 °C its product mostly falls back.", "Its saddle is very loose, or another motion's.", "Bonds other than its own changed too, and the energies include that.", "Its product is the whole molecule again, so its energy is no scission's, and its rate is only that of the swap."]}}]}}, "inhibitor_layers": {"H-terminated Si(110)": {"no_layer": "No layer was built, since by r²SCAN+rVV10 the whole molecule leaves within a second even at 100 °C, and no reaction that was found would leave a lasting product within an hour at 1 kPa and up to 400 °C."}, "HfO₂": {"form": "a layer of C₆H₆N from aniline, held by N–Hf bonds, in place of some of the face's OH (aniline + OH* → C₆H₆N* + H₂O)", "molecules_in_the_cell": 5, "molecules_per_nm2": 4.2, "height_Å": 4.2, "bonds_to_the_face": {"N–Hf": {"for_each_molecule": 1.6, "mean_Å": 2.26}}, "share_of_the_face_hidden_from_above": 0.95, "widest_opening_from_above_Å": 1.2, "widest_opening_with_one_missing_Å": 2.3, "face's_protons_left_in_the_cell": {"O–H": 3}, "energy_of_adding_the_first_eV": {"r²SCAN+rVV10": 0.23, "rev-vdW-DF2": 0.34, "optB88-vdW": 0.24, "HSE06-D3(BJ)": 0.04, "ωB97M-V": 0.19, "spread": "0.30 eV (130%)"}, "loss_by_heat": {"equation": "C₆H₆N* + H* → aniline", "doubts": ["Some of these results are doubtful; see the notes after them."], "top_eV": {"r²SCAN+rVV10": 0.67, "rev-vdW-DF2": 0.63, "optB88-vdW": 0.62, "HSE06-D3(BJ)": 0.66, "ωB97M-V": 0.67, "spread": "0.05 eV (7%)"}, "reaction_energy_with_the_by_product_in_the_gas_eV": {"r²SCAN+rVV10": 1.11, "rev-vdW-DF2": 0.84, "optB88-vdW": 1.06, "HSE06-D3(BJ)": 1.26, "ωB97M-V": 1.13, "spread": "0.42 eV (38%)"}, "vibrations": "calculated and estimated", "log10_rate_per_molecule_per_second": {"r²SCAN+rVV10": [4.8, 7.6, 9.0], "rev-vdW-DF2": [6.7, 8.4, 9.4], "optB88-vdW": [4.2, 7.2, 9.0], "HSE06-D3(BJ)": [3.6, 6.8, 8.6], "ωB97M-V": [3.7, 6.9, 8.7], "spread": [3.1, 1.6, 0.8]}, "notes_on_the_results": {"doubts": ["A stretch of its way has no located saddle, and a higher one may lie there.", "Its top has no imaginary vibration among the atoms that were moved, so it's very flat, or needs more of the face to move.", "The layer is crowded, in that its weakest molecule gains 0.5 eV less than a lone one in r²SCAN+rVV10. Any one molecule's loss can relieve that, so a fast loss may only thin the layer."]}}, "loss_by_H₂": {"equation": "C₆H₆N* + H₂ → aniline + H*", "doubts": ["Some of these results are doubtful; see the notes after them."], "top_eV": {"r²SCAN+rVV10": 0.98, "rev-vdW-DF2": 1.0, "optB88-vdW": 1.02, "HSE06-D3(BJ)": 0.96, "ωB97M-V": 1.02, "spread": "0.06 eV (6%)"}, "reaction_energy_with_the_by_product_in_the_gas_eV": {"r²SCAN+rVV10": 1.56, "rev-vdW-DF2": 1.39, "optB88-vdW": 1.67, "HSE06-D3(BJ)": 1.59, "ωB97M-V": 1.56, "spread": "0.28 eV (18%)"}, "vibrations": "calculated", "log10_rate_per_molecule_per_second": {"r²SCAN+rVV10": [-6.9, -4.4, -3.0], "rev-vdW-DF2": [-6.7, -4.5, -3.0], "optB88-vdW": [-7.7, -4.7, -3.2], "HSE06-D3(BJ)": [-6.9, -4.2, -2.8], "ωB97M-V": [-7.1, -4.7, -3.2], "spread": [1.0, 0.5, 0.4]}, "notes_on_the_results": {"doubts": ["A path with a saddle 0.15 eV lower was passed over, for its poorer product or its other stages.", "The layer is crowded, in that its weakest molecule gains 0.5 eV less than a lone one in r²SCAN+rVV10. Any one molecule's loss can relieve that, so a fast loss may only thin the layer."]}}, "notes_on_the_results": {"doubts": ["At 200 °C, with the inhibitor at 100 Pa and what it gives off at 0.1 Pa, this layer's free energy is about 1.2 eV a cell above that of the clean face, by r²SCAN+rVV10 and a lone molecule's thermal terms. So it would fill only with more of the inhibitor, or less of that gas."]}}}, "precursor_on_a_full_layer": {"HfO₂": {"note": "These take the layer as given, though r²SCAN+rVV10 doesn't show it to stay at 250 or 400 or 550 °C.", "cell": "1.19 nm², with 160 atoms in the slab and its layer, 1×1 k-points and a cutoff of 540 eV", "doubts": ["Some of these results are doubtful; see the notes after them."], "not_searched": ["The clean face's reaction O–H* + MoO₂Cl₂ → O–MoOCl₂(OH)* wasn't searched here."], "whole_molecule": {"held_by": "hydrogen bonding of its O to an inhibitor's H", "shortest_distances_Å": {"its O to an inhibitor's H": 2.2}, "height_of_its_Mo_above_the_undisturbed_layer's_highest_heavy_atom_Å": -0.7, "bader_charge_of_the_bound_molecule_e": -0.09, "binding_energy_eV": {"r²SCAN+rVV10": -0.51, "rev-vdW-DF2": -0.35, "optB88-vdW": -0.58, "HSE06-D3(BJ)": -0.58, "spread": "0.23 eV (45%)"}, "vibrations": "estimated", "desorption": {"log10_rate_constant_per_second": {"r²SCAN+rVV10": [12.8, "at once", "at once"], "rev-vdW-DF2": ["at once", "at once", "at once"], "optB88-vdW": [12.2, "at once", "at once"], "HSE06-D3(BJ)": [12.2, "at once", "at once"]}}}, "fastest_reaction_by_r²SCAN+rVV10_at_400_C": {"doubts": ["Some of these results are doubtful; see the notes after them."], "sort": "exchange of its Cl with the face's O–H", "lengths_at_its_top_Å": {"O–H, parting": 1.41, "H–Cl, forming": 1.42, "Mo–O, forming": 1.82}, "barrier_eV": {"r²SCAN+rVV10": 0.57, "rev-vdW-DF2": 0.69, "optB88-vdW": 0.66, "HSE06-D3(BJ)": 0.83, "spread": "0.26 eV (46%)"}, "top_eV": {"r²SCAN+rVV10": 0.05, "rev-vdW-DF2": 0.34, "optB88-vdW": 0.08, "HSE06-D3(BJ)": 0.24, "spread": "0.29 eV"}, "reaction_energy_with_the_by_product_in_the_gas_eV": {"r²SCAN+rVV10": 0.06, "rev-vdW-DF2": 0.25, "optB88-vdW": 0.05, "HSE06-D3(BJ)": 0.14, "spread": "0.20 eV"}, "vibrations": "calculated and from the clean face and estimated", "log10_prefactor_per_second_at_400_C": 10.7, "notes_on_the_results": {"doubts": ["Its saddle wasn't followed down to the reactants and the products.", "In the learned potential its products didn't keep the equation's bonds while they lay together on the surface, so only their energy apart is given.", "Other bonds changed too, or an inhibitor was pushed up, and the energies include that."]}}, "log10_rate_of_the_fastest_reaction_per_site_per_second": {"r²SCAN+rVV10": [-2.1, -2.1, -2.0], "rev-vdW-DF2": [-4.9, -4.2, -3.8], "optB88-vdW": [-2.4, -2.3, -2.2], "HSE06-D3(BJ)": [-4.0, -3.5, -3.2], "spread": [2.8, 2.1, 1.8]}, "other_reactions": [{"doubts": ["Some of these results are doubtful; see the notes after them."], "notes_on_the_results": {"doubts": ["At 400 °C its product mostly falls back.", "Its saddle wasn't followed down to the reactants and the products."]}}, {"doubts": ["Some of these results are doubtful; see the notes after them."], "r²SCAN+rVV10": {"top_eV": 0.21, "reaction_energy_with_the_by_product_in_the_gas_eV": -0.16}, "notes_on_the_results": {"doubts": ["Its saddle wasn't followed down to the reactants and the products.", "Its saddle is so flat that the precursor's and the reacting atoms' vibrations show no unstable mode, so it may be only a shoulder.", "Other bonds changed too, or an inhibitor was pushed up, and the energies include that."]}}], "notes_on_the_results": {"doubts": ["D3's coefficients for Mo switch near these structures, by a step of about 0.15 eV for each such atom, so HSE06-D3(BJ)'s values are less sure."]}}}, "precursor_on_a_layer_with_one_molecule_missing": {"HfO₂": {"note": "These take the layer as given, though r²SCAN+rVV10 doesn't show it to stay at 250 or 400 or 550 °C.", "cell": "1.19 nm², with 149 atoms in the slab and its layer, 1×1 k-points and a cutoff of 540 eV", "doubts": ["Some of these results are doubtful; see the notes after them."], "not_searched": ["The clean face's reaction O–H* + MoO₂Cl₂ → O–MoOCl₂(OH)* wasn't searched here.", "The products of scission of its Mo–Cl bond were only the bound precursor, with a bridging ligand."], "whole_molecule": {"held_by": "bonding of its Mo to the face's O, bonding of its O to the face's Hf and bonding of its Cl to the face's Hf", "shortest_distances_Å": {"its Mo to the face's O": 2.04, "its O to the face's Hf": 2.38}, "height_of_its_Mo_above_the_undisturbed_layer's_highest_heavy_atom_Å": -4.0, "bader_charge_of_the_bound_molecule_e": -0.22, "binding_energy_eV": {"r²SCAN+rVV10": -1.29, "rev-vdW-DF2": -0.87, "optB88-vdW": -1.14, "HSE06-D3(BJ)": -1.29, "spread": "0.42 eV (33%)"}, "vibrations": "estimated", "desorption": {"log10_prefactor_per_second_at_400_C": 18.3, "log10_rate_constant_per_second": {"r²SCAN+rVV10": [6.0, 8.7, 10.5], "rev-vdW-DF2": [10.0, 11.9, 13.0], "optB88-vdW": [7.4, 9.8, 11.4], "HSE06-D3(BJ)": [6.0, 8.8, 10.5], "spread": [4.0, 3.2, 2.5]}}}, "fastest_reaction_by_r²SCAN+rVV10_at_400_C": {"doubts": ["Some of these results are doubtful; see the notes after them."], "sort": "exchange of its Cl with the face's O–H", "lengths_at_its_top_Å": {"O–H, parting": 1.4, "H–Cl, forming": 1.44, "Mo–O, forming": 1.89}, "barrier_eV": {"r²SCAN+rVV10": 1.26, "rev-vdW-DF2": 1.03, "optB88-vdW": 1.05, "HSE06-D3(BJ)": 1.28, "spread": "0.25 eV (20%)"}, "top_eV": {"r²SCAN+rVV10": -0.03, "rev-vdW-DF2": 0.16, "optB88-vdW": -0.09, "HSE06-D3(BJ)": -0.01, "spread": "0.25 eV"}, "reaction_energy_with_the_by_product_in_the_gas_eV": {"r²SCAN+rVV10": -0.41, "rev-vdW-DF2": -0.22, "optB88-vdW": -0.4, "HSE06-D3(BJ)": -0.64, "spread": "0.42 eV (102%)"}, "vibrations": "calculated and from the clean face and estimated", "log10_prefactor_per_second_at_400_C": 13.2, "notes_on_the_results": {"doubts": ["Its own way in had a hump, which isn't counted, since in the learned potential another pose gets to the face more easily. No path between the two was searched.", "In DFT its products didn't keep the equation's bonds while they lay together on the surface, so only their energy apart is given.", "Other bonds changed too, or an inhibitor was pushed up, and the energies include that."]}}, "log10_rate_of_the_fastest_reaction_per_site_per_second": {"r²SCAN+rVV10": [-0.7, -0.8, -0.9], "rev-vdW-DF2": [-2.5, -2.2, -2.0], "optB88-vdW": [-0.1, -0.3, -0.5], "HSE06-D3(BJ)": [-0.9, -1.0, -1.0], "spread": [2.4, 1.5]}, "notes_on_the_results": {"doubts": ["Other bonds changed too, or an inhibitor was pushed up, and the energies include that.", "D3's coefficients for Mo switch near these structures, by a step of about 0.14 eV for each such atom, so HSE06-D3(BJ)'s values are less sure."]}}}, "comparison": {"about": "These are calculated steps on ideal slabs, and no forecast of whether or where a film grows, even where the methods agree. A rule that we built on such steps called 22 of 50 published cases of selective deposition rightly (44%), where always saying “no selectivity” gets 25. What follows comes from the same states as the rates above. The precursor's uptake is how often an empty site gains it for at least a second. Where the bound molecule stays that long, every collision is assumed to count, less any that a calculated saddle before that state turns back. Otherwise it's the collisions times the chance of its likeliest reaction that leaves its central atom there. It has a range where a product can fall back or carry that atom off, or where the whole molecule, if it ignored its neighbours, would fill most sites but leaves within a second, as the further step that uses that state up takes a second or no time. Where r²SCAN+rVV10 has a by-product leave within that second, its calculated exit is the further step, and gives no range. By our own criterion the inhibitor stays where a lone molecule takes the layer's form within 100 s at 100 Pa, and then can't return to the gas within a second. A form that loses an H to a metal, or an acidic one to a bare metallic nitride's N or a metal's adsorbed O (whose hop to the metal is assumed), stays instead unless it's over 0.2 eV uphill in free energy, with that H adsorbed or gone as H₂ at 0.1 Pa, and always where we lack the H's energy. The layer is then taken to be complete, unless heat removes one of its molecules, or takes one over the top of a scission on a metal (other than a β hydrogen's), within a second, which may only thin it, and the precursor then has no rate. Nor has it where a form that wouldn't last crosses such a top, or loses one of two fragments other than H, sooner than it returns to the gas. Otherwise, where no form stays the surface is taken to be clean, though a few molecules may still break there, and where only another form does, whose layer wasn't calculated, the precursor has no rate. A layer is full by our own cut-off on what a further molecule gains, and a missing molecule's site is as it was before the inhibitor came. Further bonds, cross-links and reactions of a molecule's leftover ligands are left out, and only a few sorts of loss were searched. A form that has given off a by-product is assumed not to return, though on a hydroxylated oxide it might, by taking a neighbouring OH's proton.", "the_inhibitor's_fate": {"H-terminated Si(110)": {"r²SCAN+rVV10": ["reacts too slowly to stay", "reacts too slowly to stay", "reacts too slowly to stay"], "rev-vdW-DF2": ["reacts too slowly to stay", "reacts too slowly to stay", "reacts too slowly to stay"], "optB88-vdW": ["reacts too slowly to stay", "reacts too slowly to stay", "reacts too slowly to stay"], "HSE06-D3(BJ)": ["reacts too slowly to stay", "reacts too slowly to stay", "reacts too slowly to stay"], "ωB97M-V": ["reacts too slowly to stay", "reacts too slowly to stay", "reacts too slowly to stay"]}, "HfO₂": {"r²SCAN+rVV10": ["thins or decomposes", "thins or decomposes", "thins or decomposes"], "rev-vdW-DF2": ["thins or decomposes", "thins or decomposes", "thins or decomposes"], "optB88-vdW": ["thins or decomposes", "thins or decomposes", "thins or decomposes"], "HSE06-D3(BJ)": ["thins or decomposes", "thins or decomposes", "thins or decomposes"], "ωB97M-V": ["thins or decomposes", "thins or decomposes", "thins or decomposes"]}}, "log10_of_the_precursor's_uptake_on_H-terminated Si(110)_over_that_on_HfO₂": {"without the inhibitor": {"r²SCAN+rVV10": ["-13.0 to -9.9", "-13.9 to -8.7", "-12.4 to -7.8"], "rev-vdW-DF2": ["-13.8 to -10.0", "-14.3 to -8.7", "-12.2 to -7.8"], "optB88-vdW": ["-12.5 to -9.0", "-13.5 to -8.0", "-12.1 to -7.2"], "HSE06-D3(BJ)": ["-11.2 to -8.3", "-12.5 to -7.4", "-10.8 to -6.8"], "spread": [2.6, 1.8, 1.6]}}, "at_400_C": {"the inhibitor": "By r²SCAN+rVV10, on H-terminated Si(110) the inhibitor reacts too slowly to stay, and on HfO₂ it thins or decomposes. On HfO₂ heat removes a better-held molecule of the layer in very roughly 10^-8 s (C₆H₆N* + H* → aniline, +1.1 eV). What that leaves can differ from the calculated gap.", "without the inhibitor": "By r²SCAN+rVV10, on H-terminated Si(110) the precursor is taken up by reacting (Si–H* + MoO₂Cl₂ → Si–(MoO₂Cl₂·H)*), at about 10^-10 s⁻¹, or at about 10^-5 s⁻¹ if that product, which can fall back, is used up at once. On H-terminated Si(110) every H is taken to stay, but some may leave as H₂ at this temperature, and the uptake at the freed atoms, which is left out, could be far faster and so overturn any lead of the other face's. On HfO₂ the precursor is taken up by reacting (O–H* + MoO₂Cl₂ → O–MoO₂Cl* + HCl), at very roughly 10^4 s⁻¹. On HfO₂ the top is approximate, so the rate is rough. Its calculated uptake is at least tenfold faster on HfO₂ by all 4 methods."}}}